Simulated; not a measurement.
{"formula": "Mg2IrB6", "space_group": "Pbam", "property": "plasma frequency and Fermi velocity", "method": {"name": "r²SCAN", "program": "The DFT code and BoltzTraP2 26.3.1", "known_error": "In our tests on 28 metals, its plasma frequencies missed the measured ones by 13% in the median and were mostly too high, most of all in the magnets Fe and FeSn, at 1.7 and 2.6 times the measured."}, "notes": ["BoltzTraP2 interpolated the bands from 280 irreducible k-points. The sums over the Fermi surface are at 300 K, without spin–orbit coupling. The plasma frequency is Drude's, unscreened. All electrons are taken to have one mean free path λ, which isn't calculated. Correlations that make electrons heavier are left out."], "caution": "Some of these results are doubtful; see the notes after them.", "values": {"plasma_frequency_eV": 1.1, "rms_fermi_velocity_1e5_m_per_s": 3.45, "resistivity_times_mean_free_path_1e-16_ohm_m2": 148, "lowest_plasma_frequency_eV": 0.92, "highest_plasma_frequency_eV": 1.21, "resistivity_times_mean_free_path_along_best_axis_1e-16_ohm_m2": 125, "resistivity_times_mean_free_path_along_worst_axis_1e-16_ohm_m2": 199}, "structure": {"cell": {"a": 8.836, "b": 11.073, "c": 3.447}, "sites": [["Mg", "4g", 0.055, 0.1273, 0], ["Mg", "4g", 0.1749, 0.4142, 0], ["Ir", "4g", 0.1417, 0.6809, 0], ["B", "4h", 0.0193, 0.2884, 0.5], ["B", "4h", 0.0553, 0.565, 0.5], ["B", "4h", 0.0926, 0.9749, 0.5], ["B", "4h", 0.1302, 0.8192, 0.5], ["B", "4h", 0.2046, 0.2388, 0.5], ["B", "4h", 0.2446, 0.0793, 0.5]], "relaxed_in": "r²SCAN", "starting_structure": "a calculated one from the Open Quantum Materials Database"}, "ground_state": {"method": "r²SCAN", "program": "dft", "energy_above_hull_meV_per_atom": 0, "magnetic_order": "none"}, "notes_on_the_results": {"notes": ["The plasma frequency is 1.21 eV along b, 1.14 along a and 0.92 along c, with a root mean square of 1.10. On their own k-mesh, these sums have 0.036 states per eV and atom at the Fermi level.", "The resistivity times λ is 125 × 10⁻¹⁶ Ω m² along b, 139 along a and 199 along c, with a harmonic mean of 148.", "In this method it has few carriers, whose number rests on a slight overlap of the bands, so these figures are only rough."]}, "run_times": {"this_property": ["r²SCAN single point with band energies, 5 runs (36 atoms, 144 k-points): from 17 s (bands at 50 k-points) to 42 s (bands at 320 k-points) on 16 vCPUs (AMD EPYC), summing to 2.1 min.", "BoltzTraP2, band interpolation and Boltzmann transport, 3 runs (36 atoms): from 2 s (6 bands, 50 irreducible k-points) to 3 s (7 bands, 280 irreducible k-points) on 4 vCPUs (AMD EPYC), summing to 8 s.", "Together these used 35 vCPU-minutes."]}}